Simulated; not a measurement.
{"fragment": "Mo(N(CH3)2)2", "formula": "MoC4H12N2", "face": "Mo(321)", "about": "Part of a network of reactions for the thermal atomic layer deposition of Mo on itself. The slab was cut from the crystal at rev-vdW-DF2's lattice (a = 3.149 Å), and is 8.2 Å thick, with its lowest 45% of atoms held. It has narrow (110) terraces, between close-packed steps. In rev-vdW-DF2's tests of this slab with Cl, CO and an adatom, a finer k-mesh than the energies' moved an energy of adsorption by up to 0.02 eV (0.9%), a wider cell (where the site was the same) by 0.010 eV (0.5%), and more held layers by 0.007 eV (0.4%), where the percentages are of those energies' mean size.", "method": "Plane-wave PAW DFT. rev-vdW-DF2 made the structures and vibrations, from starts that learned potentials proposed, and r²SCAN+rVV10, optB88-vdW and RPBE are single points on those structures. optB88-vdW is close kin to rev-vdW-DF2, so their agreement shows little, and RPBE has no dispersion, so it binds large fragments too weakly. A star marks what is adsorbed. Each fragment is alone in its cell on a clean face, where a film that grows is crowded and rough. Energies are electronic, with no zero-point energy unless they say so. The slab is Mo66, with its lowest 30 atoms held, in a cell of 1.11 nm² by 25 Å, with a dipole correction. Its k-mesh is 2×2 shifted for structures and 3×3 for energies, which are extrapolated from a Gaussian smearing of 0.2 eV. Each energy had a search for lower electronic states. rev-vdW-DF2's also tested for a magnet, and the other methods have spin only where it found one. Free molecules and solids were relaxed in rev-vdW-DF2 too, in cells and meshes of their own, and each method has one cutoff for them and the slab. Atoms count as bonded within 1.22 times the sum of their covalent radii plus 0.1 Å, and hollows of different stacking aren't told apart. Wavenumbers are with the slab held still, so by the reduced mass the stretch of a bond to one of its atoms is too low, by up to about half where that atom is much the lighter.", "search": "The learned potential PET-MAD relaxed 112 starts, which were made by docking it at random sites. It then tried 96 changes to the lowest. Another learned potential relaxed 144 more starts. DFT relaxed 4 of the proposed structures.", "known_errors": ["Against 9 binding energies of H, O and small molecules on Ru, Rh and Ir, derived from measurements, the mean absolute error was 0.33 eV (29% of the mean size) in rev-vdW-DF2, 0.49 (43%) in r²SCAN+rVV10, 0.33 (29%) in optB88-vdW and 0.29 (25%) in RPBE. In rev-vdW-DF2, all of them were too strong. RPBE's error is mostly that of NH₃ and two alkanes, which it binds too weakly or not at all. In rev-vdW-DF2, 7 differences between them of over 0.2 eV (0.61 on average) were 25% off, and 100% had the right sign. So rev-vdW-DF2 missed our pass mark (0.2 eV and 25%, with differences under 50% off and 85% right in sign). Trends between faces are barely tested. No measured case had a halogen, a precursor or a large ligand, or was on Mo or a compound.", "In all 26 whole reactions that were checked against tabulated enthalpies (of metal halides, carbonyls and RuO₄), all four methods put the way from the gaseous precursor to the film too far uphill, by a mean 1.6 to 1.9 eV a molecule (47% to 57% of the mean size). Their spread doesn't show this error, and how it's shared among the steps is unknown.", "A random 75 early fragments were searched again, about three times as hard and from another seed. In rev-vdW-DF2 that found a state over 0.1 eV lower (3% of a mean formation energy) in 6 of them, by at most 0.8 eV. The larger ones among them had had about 50 to 65 starts on PET-MAD, where later ones have 112."], "first_starts_that_became_something_else_on_PET-MAD": {"Mo(N(CH3)2)* + N(CH3)2*": 2}, "formation_energy_eV": {"reaction": "Mo(solid) + 4 CH4(g) + 2 NH3(g) → Mo(N(CH3)2)2* + 5 H2(g)", "rev-vdW-DF2": 1.36, "r²SCAN+rVV10": 1.61, "optB88-vdW": 1.22, "RPBE": 3.84, "range": "2.62 eV, 131% of their mean size (0.39 eV without RPBE)", "signs": "agree"}, "in_rev-vdW-DF2": {"bonded": "Mo to 6 Mo; N to 1 Mo (×2)", "bonds_to_the_slab_Å": {"Mo1–Mo(s)": [2.52, 2.57, 2.75, 2.96, 3.08, 3.14], "N6–Mo(s)": [2.17], "N15–Mo(s)": [2.26]}, "own_bonds_Å": {"Mo1–N6": 2.17, "C2–N6": 1.48, "N6–C7": 1.46, "Mo1–N15": 2.12, "C11–N15": 1.48, "N15–C16": 1.47}, "bader_charge_e": -0.58, "bader_charges_e": {"Mo1": 0.56, "C2": 0.29, "N6": -1.12, "C7": 0.26, "C11": 0.27, "N15": -1.1, "C16": 0.29}, "work_function_eV": {"clean": 4.45, "with_it": 3.56}, "d_band_centre_of_the_bonded_atoms_when_clean_eV": -0.2, "largest_move_of_a_slab_atom_Å": 0.19, "wavenumbers_cm-1": "74 86 93 96 102 121 148 160 174 199 211 225 233 241 255 266 283 391 403 473 493 886 894 997 1004 1051 1052 1094 1096 1098 1103 1177 1181 1345 1360 1383 1388 1398 1406 1413 1416 1418 1423 1432 1435 2750 2818 2826 2837 2872 2885 2889 2892 2921 2925 2936 2975", "poses_and_their_eV_above_it_on_the_structures_mesh": [["Mo to 6 Mo; N to 1 Mo (×2)", 0.0], ["Mo to 6 Mo; N to 1 Mo (×2)", 0.13]], "structure_Å": "Mo1 0.00 0.00 0.84; C2 -0.88 -1.83 3.13; H3 -1.18 -2.85 3.43; H4 -0.35 -1.36 3.99; H5 -1.79 -1.26 2.91; N6 0.01 -1.87 1.95; C7 1.21 -2.63 2.28; H8 0.96 -3.69 2.54; H9 1.75 -2.22 3.15; H10 1.94 -2.60 1.43; C11 0.64 2.31 2.56; H12 0.68 3.41 2.70; H13 0.42 1.85 3.55; H14 1.64 1.97 2.23; N15 -0.39 1.95 1.57; C16 -1.70 2.26 2.16; H17 -2.51 1.95 1.49; H18 -1.82 1.75 3.14; H19 -1.79 3.36 2.33; Mo(s) -0.96 0.17 -1.48; Mo(s) 1.06 -1.74 -1.47; Mo(s) 0.00 2.61 -0.55; Mo(s) 1.98 0.65 -0.66; Mo(s) -0.91 -2.48 0.07; Mo(s) -2.96 -0.62 0.00"}, "run_times": ["a search for a fragment's poses with the learned potential PET-MAD (85 atoms): 560 s on 16 vCPUs (AMD EPYC).", "relaxations with a learned potential, and not DFT (85 atoms): 44 s on one shared H100.", "rev-vdW-DF2 relaxation of a slab, 5 runs (66 to 85 atoms): 29 to 366 s each on 16 vCPUs (AMD EPYC, Intel Xeon).", "rev-vdW-DF2 single point on a slab, with a search for lower electronic states, 3 runs (66 to 85 atoms): 16 to 390 s each on 16 vCPUs (AMD EPYC).", "r²SCAN+rVV10 single point on a slab, with a search for lower electronic states, 2 runs (66 to 85 atoms): 117 to 239 s each on 16 vCPUs (AMD EPYC, Intel Xeon).", "optB88-vdW single point on a slab, with a search for lower electronic states, 2 runs (66 to 85 atoms): 36 to 61 s each on 16 vCPUs (AMD EPYC).", "RPBE single point on a slab, with a search for lower electronic states, 2 runs (66 to 85 atoms): 34 to 104 s each on 16 vCPUs (AMD EPYC, Intel Xeon).", "rev-vdW-DF2 force constants of an adsorbate by finite differences in the DFT code, 4 runs (85 atoms): 352 to 742 s each on 16 vCPUs (AMD EPYC, Intel Xeon)."]}